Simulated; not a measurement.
{"formula": "SrTiSiO5", "space_group": "C2/c", "property": "Seebeck coefficient against doping and temperature", "of": {"carriers": "electrons"}, "method": {"name": "Boltzmann equation at a constant relaxation time, on r²SCAN's bands with spin–orbit coupling", "program": "The DFT code and BoltzTraP2 26.3.1", "known_error": "In our only tests with gaps over 1 eV in r²SCAN, on three oxides and TiCoSb, whose gaps reach 2.2 eV, it fell short of all 14 measured coefficients, typically by a third."}, "notes": ["BoltzTraP2 interpolated the bands from 301 k-points that symmetry leaves distinct, and misses further points near the edges by about 1 meV.", "Each mass is that of one parabolic band with as many electrons and the same conductivity or Seebeck coefficient.", "While one sign of carrier conducts, the coefficient depends on how the relaxation time changes with energy, and not on its length. The second set of values has scattering in proportion to the density of states, which in doped crystals missed measurements by more, nearly always falling short, and sometimes had the wrong sign.", "Doping only moves the Fermi level in the static crystal's bands, which is crude at 10²¹ per cm³. Phonon drag and polarons are left out, and whether the crystal can be so doped or so heated isn't calculated.", "The remaining notes are on the crystal's structure and ground state.", "In a wide-gap oxide of Ti, V, Nb, Ta, Mo or W, the gap in r²SCAN is typically 0 to 15% below the measured edge of absorption, by our tests."], "caution": "Some of these results are doubtful; see the notes after them.", "structure": {"cell": {"a": 6.701, "b": 8.917, "c": 7.115, "beta": 113.64}, "sites": [["Sr", "4e", 0, 0.3314, 0.25], ["Ti", "4a", 0, 0, 0], ["Si", "4e", 0, 0.6858, 0.25], ["O", "4e", 0, 0.0611, 0.25], ["O", "8f", 0.0929, 0.2091, 0.6133], ["O", "8f", 0.1892, 0.4262, 0.9047]], "relaxed_in": "r²SCAN", "starting_structure": "a calculated one from the Alexandria database"}, "values": {"net_doping_per_cm3": [1e+18, 1e+19, 1e+20, 1e+21], "seebeck_coefficient_microvolt_per_K": {"300 K": [-724, -526, -328, -134], "600 K": [-792, -594, -396, -201], "900 K": [-840, -641, -443, -248]}, "seebeck_coefficient_with_scattering_by_density_of_states_microvolt_per_K": {"300 K": [-686, -488, -296, -125], "600 K": [-760, -561, -363, -167], "900 K": [-802, -604, -406, -210]}, "seebeck_coefficient_by_axis_microvolt_per_K": {"best conducting": {"300 K": [-727, -529, -331, -136], "600 K": [-788, -590, -392, -195], "900 K": [-832, -634, -436, -240]}, "second": {"300 K": [-687, -489, -292, -105], "600 K": [-837, -639, -443, -269], "900 K": [-903, -704, -507, -313]}, "third": {"300 K": [-689, -491, -295, -121], "600 K": [-849, -650, -454, -278], "900 K": [-910, -712, -514, -320]}}, "conductivity_over_relaxation_time_1e18_per_ohm_m_s": {"300 K": [0.013, 0.13, 1.3, 12], "600 K": [0.01, 0.1, 1.0, 9.6], "900 K": [0.0084, 0.084, 0.83, 7.9]}, "conductivity_over_relaxation_time_by_axis_1e18_per_ohm_m_s": {"best conducting": {"300 K": [0.035, 0.35, 3.5, 33], "600 K": [0.029, 0.29, 2.8, 27], "900 K": [0.023, 0.23, 2.2, 21]}, "second": {"300 K": [0.0018, 0.018, 0.17, 1.2], "600 K": [0.0014, 0.014, 0.14, 1.3], "900 K": [0.0015, 0.015, 0.15, 1.5]}, "third": {"300 K": [0.001, 0.01, 0.096, 0.71], "600 K": [0.00085, 0.0085, 0.085, 0.84], "900 K": [0.00096, 0.0096, 0.096, 0.98]}}, "fermi_level_above_the_conduction_band_bottom_eV": {"300 K": [-0.15, -0.09, -0.03, 0.04], "600 K": [-0.37, -0.25, -0.12, 0.01], "900 K": [-0.6, -0.42, -0.24, -0.05]}, "conductivity_mass_in_electron_masses": {"300 K": [2.2, 2.2, 2.2, 2.4], "600 K": [2.7, 2.7, 2.8, 2.9], "900 K": [3.4, 3.4, 3.4, 3.6]}, "seebeck_mass_in_electron_masses": {"300 K": [6.0, 6.0, 5.9, 5.2], "600 K": [5.1, 5.1, 5.0, 4.8], "900 K": [4.9, 4.9, 4.9, 4.8]}, "highest_power_factor_over_relaxation_time_1e10_W_per_m_K2_s": {"300 K": 23, "600 K": 39, "900 K": 49}, "doping_at_that_power_factor_per_cm3": {"300 K": 6e+20, "600 K": 1e+21, "900 K": 1e+21}, "seebeck_coefficient_at_that_power_factor_microvolt_per_K": {"300 K": -176, "600 K": -201, "900 K": -248}, "gap_of_these_bands_eV": 3.33}, "ground_state": {"method": "r²SCAN", "program": "dft", "energy_above_hull_meV_per_atom": 4, "magnetic_order": "none"}, "notes_on_the_results": {"notes": ["The bands have a gap of 3.33 eV, against a gap of 3.33 eV without spin–orbit coupling.", "Within 0.3 eV of their bottom, the conduction bands have minima at Γ (one valley), at the zone-boundary point k = (0, 1, 0) (one valley, 0.14 eV higher), at Γ (one valley, 0.15 eV higher), at the zone-boundary point k = (0.5, 0.5, 0) (2 valleys, 0.22 eV higher) and further off at other points. Here k is in the reciprocal axes of the conventional cell. Valleys with a barrier of under 15 meV between them count as one.", "The values without an axis are for grains of all orientations side by side. In so low a symmetry the axes are the conductivity's principal ones, which are found anew at each doping and temperature. It can conduct under 5% as well along the second and along the third as it does at best, so the coefficient there is of little use.", "The highest power factor is sought among the dopings of 10¹⁷ to 10²¹ per cm³ that give the coefficient the carriers' own sign, and leave the Fermi level within 0.5 eV of the gap. At 600 and 900 K it is still rising at one of those limits."]}, "run_times": {"this_property": ["r²SCAN+SOC single point with band energies, 2 runs (16 atoms, 48 k-points): 20 s (bands at 72 k-points) and 43 s (bands at 269 k-points) on 16 vCPUs (AMD EPYC).", "BoltzTraP2, band interpolation and Boltzmann transport (16 atoms, 16 bands, 301 irreducible k-points): 5 s on 4 vCPUs (AMD EPYC).", "BoltzTraP2, band interpolation and search for valleys (16 atoms, 16 bands, 301 irreducible k-points): 2 s on 4 vCPUs (AMD EPYC).", "Together these used 17 vCPU-minutes."]}}